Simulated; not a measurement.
{"formula": "La2Rh4GaSb3", "space_group": "P-4m2", "property": "orbital make-up of the electronic states", "method": {"name": "r²SCAN, with Löwdin's projections of the states", "program": "our DFT code", "known_error": "In our tests on 61 crystals, our DFT code and VASP agreed within 0.05 eV on a centre and 1 point on a share nine times in ten, but another choice of orbitals often changes a share by 10 to 60% of itself, and typically moves a centre by 0.1 eV, or by 0.3 for an early metal's d and 0.7 for a metal's p."}, "notes": ["Our DFT code projects the states on free atoms' orbitals, made orthogonal by Löwdin's method, and our own script averages over energy, so counts and shares are approximate.", "A shell's centre is the mean energy of the middle 80% of its filled states, over all its element's atoms, and its marks are the means around their 10% and 90% points. Its count includes its share of the bonds, so a formally empty shell has one too.", "Energies are from the Fermi level, and states are counted down to −12 eV, or −17 for La 5d, Ga 4s, Ga 4p, Sb 5s and Sb 5p. A shell may have gaps between its marks, so its centre is a mean and needn't be a level. Weight in a distant band can pull a mark far out, and the centre too.", "Densities of states are of both spins, and are converged to about 5%, except beside narrow peaks and in dips. Those at the Fermi level are averaged over about 0.1 eV, so beside a steep edge they take in its tail.", "The rest of the states lies in shells that aren't named, such as most elements' outer s, or in no orbital, as between the atoms. Most metals' empty p shells aren't projected on, so their neighbours' counts and shares take in part of that weight.", "The d shell of La is wide enough to take in part of the neighbours' states, so its weight in the filled states and at the Fermi level can be too high.", "The f shell of La is empty in the free atom, so its count is mixed in from other states, and its weight in the filled states and at the Fermi level depends much on the projection.", "These states are calculated without spin–orbit coupling, which would split Sb 5p.", "The remaining notes are on the crystal's structure and ground state.", "The magnetic orders were compared without spin–orbit coupling, which is strong on Rh, and can change which is lowest."], "caution": "The crystal's structure or ground state is in some doubt; see the notes after the results.", "values": {"filled_shells": {"La 5d": {"electrons_per_atom": 2.1, "centre_eV": -2.47, "lower_mark_eV": null, "upper_mark_eV": -0.3}, "La 4f": {"electrons_per_atom": 0.2, "centre_eV": -1.83, "lower_mark_eV": -4.8, "upper_mark_eV": -0.3}, "Rh 4d": {"electrons_per_atom": 8.5, "centre_eV": -2.61, "lower_mark_eV": -4.6, "upper_mark_eV": -1.1}, "Ga 4s": {"electrons_per_atom": 1.2, "centre_eV": -6.63, "lower_mark_eV": -8.2, "upper_mark_eV": -2.5}, "Ga 4p": {"electrons_per_atom": 2.0, "centre_eV": -2.95, "lower_mark_eV": null, "upper_mark_eV": -0.4}, "Sb 5s": {"electrons_per_atom": 1.4, "centre_eV": -10.27, "lower_mark_eV": -10.9, "upper_mark_eV": -6.5}, "Sb 5p": {"electrons_per_atom": 3.3, "centre_eV": -3.81, "lower_mark_eV": -5.4, "upper_mark_eV": -0.9}}, "states_at_the_fermi_level_per_eV_per_atom": 0.58, "mean_states_per_eV_per_atom_in_ranges_from_the_fermi_level": {"−1.5 to 0 eV": 0.63, "−0.3 to 0 eV": 0.56, "0 to 0.3 eV": 0.61, "0 to 1.5 eV": 0.46}, "shares_at_the_fermi_level_percent": {"Rh 4d": 40, "La 5d": 24, "Sb 5p": 17, "Ga 4p": 10, "La 4f": 3, "Sb 5s": 1, "Ga 4s": 1, "the rest": 5}, "states_at_the_fermi_level_per_eV_per_atom_of_its_element": {"La 5d": 0.7, "La 4f": 0.077, "Rh 4d": 0.57, "Ga 4s": 0.045, "Ga 4p": 0.55, "Sb 5s": 0.017, "Sb 5p": 0.33}}, "structure": {"cell": {"a": 4.445, "c": 10.621}, "sites": [["La", "2g", 0, 0.5, 0.2574], ["Rh", "1a", 0, 0, 0], ["Rh", "1b", 0.5, 0.5, 0], ["Rh", "2g", 0, 0.5, 0.6232], ["Ga", "1c", 0.5, 0.5, 0.5], ["Sb", "1d", 0, 0, 0.5], ["Sb", "2g", 0, 0.5, 0.8665]], "relaxed_in": "r²SCAN", "starting_structure": "a calculated one from the Alexandria database"}, "ground_state": {"method": "r²SCAN", "program": "our DFT code", "energy_above_hull_meV_per_atom": 3, "magnetic_order": "ferromagnetic", "kind_of_order_is_decided_in_this_method": false}, "notes_on_the_results": {"notes": ["Part of La 5d lies far down, among the s bands, which pull its lower mark down to −7.4 eV, so that isn't given as a value.", "Part of Ga 4p lies far down, among the s bands, which pull its lower mark down to −7.5 eV, so that isn't given as a value.", "Within 1.5 eV of the Fermi level the density of states, per eV and atom and averaged over about 0.1 eV, is highest (0.74) at the lower end of that range. Within 1.5 eV of the Fermi level it is lowest (0.34) at the upper end of that range.", "The remaining notes are on the crystal's structure and ground state.", "The magnetic order is undecided, since the lowest states are too close to rank with confidence. DFT often gives a metal weak moments that the real one lacks, so this one's may not be real."]}, "run_times": {"this_property": ["Our DFT code, r²SCAN single point with density of states (10 atoms, 256 k-points, 1,575-point k-mesh for the density of states, spin-polarised): 1.7 min on 16 vCPUs (AMD EPYC)."]}}